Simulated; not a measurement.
{"material": "amorphous Zr₀.₈Sn₀.₂O₂ on 4H-SiC", "family": "amorphous insulators on GaN and silicon carbide", "design": {"channel": "4H-SiC", "host": "Zr", "guest": "Sn", "share": 0.2, "nitrogen": 0}, "what": "one periodic stack of amorphous Zr₀.₈Sn₀.₂O₂ and 4H-SiC(0001), with two interfaces", "formula": "Sn6Zr24C120H24O72Si120", "method": "Quenched from the melt with the learned potential PET-MAD, and partly relaxed in r²SCAN with the channel's inner planes held. The barriers use this stack's line-up, HSE06 edges for the channel, and dielectric-dependent PBE0 edges for the vibrating glass. The channel is two mirrored halves, whose backs are capped with hydrogen and face each other across a gap.", "check_against_measurements": {"summary": "Barriers for holes were compared with 18 photoemission values from three groups, mostly of simple oxides on GaN. A change of insulator within one group's values was 0.63 eV off, against 1.03 eV for predicting no change, but among the metal oxides alone it was hardly better than predicting no change. Barriers for electrons failed the same check (1.6 eV off, no better than no change), and oxynitrides, the interface's own dipole and the other properties are unchecked.", "properties": {"barrier for holes": {"bar": "missed, with an error in a change of 0.63 eV, where 0.5 was allowed and predicting no change gives 1.03", "least_change_taken_as_resolved": "0.65 eV"}}, "failed": {"barrier for electrons": "an error in a change of 1.63 eV, against a bar of 0.50 and 1.60 for predicting no change"}}, "known_limit": "Against 12 measured cases on GaN and SiC, ten of this method's conduction edges were within about 0.8 eV, as often high as low. MgO's was about 3 eV too low, and that of an oxide of Al and Ti 1.5 eV too high. So a change in the barrier for electrons between insulators was no better than predicting none.", "caveats": ["By our own rule, a cell is partly crystallised if its cations' strongest Bragg peak is over half a perfect crystal's. Glassy ones have 0.15 to 0.4 of it, and some lie between.", "The hybrid's gaps of these glasses can miss those of real films by about 2 eV either way. Silica's is 9.9 eV against a measured 8.9 (Afanas'ev and Stesmans, 2000), and MgO's barriers on GaN are 2.3 eV for holes and 0.1 for electrons, against a measured 1.2 and 2.8 (Supardan and colleagues, 2019)."], "quench_ps": 13.8, "partly_crystallised": false, "strongest_bragg_peak_of_the_cations": 0.237, "barriers_ev": {"electrons": -0.117, "holes": 1.862}, "r2scan_gap_at_one_k_point_ev": 2.533, "largest_force_left_ev_angstrom": 0.131, "structure_from_learned_potential": {"lattice_angstrom": [[9.228, 5.328, 0.0], [-9.228, 5.328, 0.0], [0.0, 0.0, 43.706]], "sites_fractional": [["Si", 0.0075, 0.5073, 0.6284], ["Si", 0.1717, 0.84, 0.6266], ["Si", 0.0037, 0.0084, 0.6284], ["Si", 0.1703, 0.3376, 0.6285], ["Si", 0.3368, 0.6704, 0.6255], ["Si", 0.3371, 0.1714, 0.6271], ["Si", 0.5075, 0.5048, 0.6273], ["Si", 0.6715, 0.8362, 0.6266], ["Si", 0.5023, 0.998, 0.6274], ["Si", 0.6684, 0.3366, 0.6284], ["Si", 0.8404, 0.6734, 0.6269], ["Si", 0.8351, 0.1699, 0.629], ["C", 0.1703, 0.6712, 0.6121], ["C", 0.339, 0.0048, 0.6129], ["C", 0.1704, 0.1719, 0.6131], ["C", 0.3375, 0.5022, 0.6134], ["C", 0.504, 0.8351, 0.6119], ["C", 0.5046, 0.3372, 0.6128], ["C", 0.6727, 0.6706, 0.6125], ["C", 0.8358, 0.0051, 0.6133], ["C", 0.6686, 0.1696, 0.6142], ["C", 0.837, 0.5028, 0.614], ["C", 0.0038, 0.8402, 0.613], ["C", 0.0023, 0.3366, 0.6142], ["Si", 0.1669, 0.6672, 0.5693], ["Si", 0.3344, 0.0008, 0.5696], ["Si", 0.167, 0.1676, 0.5698], ["Si", 0.3338, 0.4997, 0.5697], ["Si", 0.5006, 0.8337, 0.5691], ["Si", 0.5009, 0.3339, 0.5696], ["Si", 0.6677, 0.6673, 0.5694], ["Si", 0.8338, 0.0012, 0.5699], ["Si", 0.667, 0.1673, 0.5701], ["Si", 0.8338, 0.5001, 0.57], ["Si", 0.0003, 0.8347, 0.5697], ["Si", 0.0002, 0.3336, 0.5702], ["C", 0.1667, 0.5, 0.5551], ["C", 0.3333, 0.8333, 0.5551], ["C", 0.1667, 1.0, 0.5551], ["C", 0.3333, 0.3333, 0.5551], ["C", 0.5, 0.6667, 0.5551], ["C", 0.5, 0.1667, 0.5551], ["C", 0.6667, 0.5, 0.5551], ["C", 0.8333, 0.8333, 0.5551], ["C", 0.6667, 1.0, 0.5551], ["C", 0.8333, 0.3333, 0.5551], ["C", 0.0, 0.6667, 0.5551], ["C", 0.0, 0.1667, 0.5551], ["Si", 0.1667, 0.5, 0.5118], ["Si", 0.3333, 0.8333, 0.5118], ["Si", 0.1667, 1.0, 0.5118], ["Si", 0.3333, 0.3333, 0.5118], ["Si", 0.5, 0.6667, 0.5118], ["Si", 0.5, 0.1667, 0.5118], ["Si", 0.6667, 0.5, 0.5118], ["Si", 0.8333, 0.8333, 0.5118], ["Si", 0.6667, 1.0, 0.5118], ["Si", 0.8333, 0.3333, 0.5118], ["Si", 0.0, 0.6667, 0.5118], ["Si", 0.0, 0.1667, 0.5118], ["C", 0.1667, 0.6667, 0.4974], ["C", 0.3333, 0.0, 0.4974], ["C", 0.1667, 0.1667, 0.4974], ["C", 0.3333, 0.5, 0.4974], ["C", 0.5, 0.8333, 0.4974], ["C", 0.5, 0.3333, 0.4974], ["C", 0.6667, 0.6667, 0.4974], ["C", 0.8333, 0.0, 0.4974], ["C", 0.6667, 0.1667, 0.4974], ["C", 0.8333, 0.5, 0.4974], ["C", 0.0, 0.8333, 0.4974], ["C", 0.0, 0.3333, 0.4974], ["Si", 0.1667, 0.6667, 0.4542], ["Si", 0.3333, 0.0, 0.4542], ["Si", 0.1667, 0.1667, 0.4542], ["Si", 0.3333, 0.5, 0.4542], ["Si", 0.5, 0.8333, 0.4542], ["Si", 0.5, 0.3333, 0.4542], ["Si", 0.6667, 0.6667, 0.4542], ["Si", 0.8333, 0.0, 0.4542], ["Si", 0.6667, 0.1667, 0.4542], ["Si", 0.8333, 0.5, 0.4542], ["Si", 0.0, 0.8333, 0.4542], ["Si", 0.0, 0.3333, 0.4542], ["C", 1.0, 0.5, 0.4399], ["C", 0.1667, 0.8333, 0.4399], ["C", 0.0, 0.0, 0.4399], ["C", 0.1667, 0.3333, 0.4399], ["C", 0.3333, 0.6667, 0.4399], ["C", 0.3333, 0.1667, 0.4399], ["C", 0.5, 0.5, 0.4399], ["C", 0.6667, 0.8333, 0.4399], ["C", 0.5, 1.0, 0.4399], ["C", 0.6667, 0.3333, 0.4399], ["C", 0.8333, 0.6667, 0.4399], ["C", 0.8333, 0.1667, 0.4399], ["Si", 1.0, 0.5, 0.3966], ["Si", 0.1667, 0.8333, 0.3966], ["Si", 0.0, 0.0, 0.3966], ["Si", 0.1667, 0.3333, 0.3966], ["Si", 0.3333, 0.6667, 0.3966], ["Si", 0.3333, 0.1667, 0.3966], ["Si", 0.5, 0.5, 0.3966], ["Si", 0.6667, 0.8333, 0.3966], ["Si", 0.5, 1.0, 0.3966], ["Si", 0.6667, 0.3333, 0.3966], ["Si", 0.8333, 0.6667, 0.3966], ["Si", 0.8333, 0.1667, 0.3966], ["C", 0.1667, 0.6667, 0.3822], ["C", 0.3333, 0.0, 0.3822], ["C", 0.1667, 0.1667, 0.3822], ["C", 0.3333, 0.5, 0.3822], ["C", 0.5, 0.8333, 0.3822], ["C", 0.5, 0.3333, 0.3822], ["C", 0.6667, 0.6667, 0.3822], ["C", 0.8333, 0.0, 0.3822], ["C", 0.6667, 0.1667, 0.3822], ["C", 0.8333, 0.5, 0.3822], ["C", 0.0, 0.8333, 0.3822], ["C", 0.0, 0.3333, 0.3822], ["H", 0.1667, 0.6667, 0.3577], ["H", 0.3333, 0.0, 0.3577], ["H", 0.1667, 0.1667, 0.3577], ["H", 0.3333, 0.5, 0.3577], ["H", 0.5, 0.8333, 0.3577], ["H", 0.5, 0.3333, 0.3577], ["H", 0.6667, 0.6667, 0.3577], ["H", 0.8333, 0.0, 0.3577], ["H", 0.6667, 0.1667, 0.3577], ["H", 0.8333, 0.5, 0.3577], ["H", 0.0, 0.8333, 0.3577], ["H", 0.0, 0.3333, 0.3577], ["Si", 1.0, 0.4991, 0.9999], ["Si", 0.1602, 0.8312, 0.0002], ["Si", 0.0002, 0.0036, 0.0005], ["Si", 0.1682, 0.3347, 0.0007], ["Si", 0.3263, 0.6689, 0.9971], ["Si", 0.3328, 0.1639, 0.999], ["Si", 0.497, 0.5029, 0.0008], ["Si", 0.6678, 0.8372, 0.9998], ["Si", 0.5016, 0.0004, 0.9984], ["Si", 0.6602, 0.332, 0.9992], ["Si", 0.8287, 0.6669, 0.0009], ["Si", 0.8345, 0.1698, 0.0006], ["C", 0.163, 0.6666, 0.0145], ["C", 0.3328, 0.9972, 0.0134], ["C", 0.1681, 0.1673, 0.0141], ["C", 0.3311, 0.5048, 0.0138], ["C", 0.4976, 0.8328, 0.0126], ["C", 0.4967, 0.3335, 0.0144], ["C", 0.6654, 0.6696, 0.0149], ["C", 0.8336, 0.0032, 0.0147], ["C", 0.6656, 0.1679, 0.0137], ["C", 0.8306, 0.499, 0.013], ["C", 0.996, 0.8341, 0.0146], ["C", 1.0, 0.3341, 0.0148], ["Si", 0.1664, 0.6666, 0.0574], ["Si", 0.3336, 0.9994, 0.057], ["Si", 0.1673, 0.1668, 0.0575], ["Si", 0.3329, 0.5014, 0.0572], ["Si", 0.499, 0.8329, 0.0568], ["Si", 0.4992, 0.333, 0.0574], ["Si", 0.6666, 0.6675, 0.0578], ["Si", 0.8335, 0.0006, 0.0577], ["Si", 0.6661, 0.1668, 0.0573], ["Si", 0.8327, 0.4996, 0.0572], ["Si", 0.9993, 0.8334, 0.0577], ["Si", 0.0, 0.3335, 0.0578], ["C", 0.1667, 0.5, 0.0719], ["C", 0.3333, 0.8333, 0.0719], ["C", 0.1667, 1.0, 0.0719], ["C", 0.3333, 0.3333, 0.0719], ["C", 0.5, 0.6667, 0.0719], ["C", 0.5, 0.1667, 0.0719], ["C", 0.6667, 0.5, 0.0719], ["C", 0.8333, 0.8333, 0.0719], ["C", 0.6667, 1.0, 0.0719], ["C", 0.8333, 0.3333, 0.0719], ["C", 0.0, 0.6667, 0.0719], ["C", 0.0, 0.1667, 0.0719], ["Si", 0.1667, 0.5, 0.1152], ["Si", 0.3333, 0.8333, 0.1152], ["Si", 0.1667, 1.0, 0.1152], ["Si", 0.3333, 0.3333, 0.1152], ["Si", 0.5, 0.6667, 0.1152], ["Si", 0.5, 0.1667, 0.1152], ["Si", 0.6667, 0.5, 0.1152], ["Si", 0.8333, 0.8333, 0.1152], ["Si", 0.6667, 1.0, 0.1152], ["Si", 0.8333, 0.3333, 0.1152], ["Si", 0.0, 0.6667, 0.1152], ["Si", 0.0, 0.1667, 0.1152], ["C", 0.1667, 0.6667, 0.1296], ["C", 0.3333, 0.0, 0.1296], ["C", 0.1667, 0.1667, 0.1296], ["C", 0.3333, 0.5, 0.1296], ["C", 0.5, 0.8333, 0.1296], ["C", 0.5, 0.3333, 0.1296], ["C", 0.6667, 0.6667, 0.1296], ["C", 0.8333, 0.0, 0.1296], ["C", 0.6667, 0.1667, 0.1296], ["C", 0.8333, 0.5, 0.1296], ["C", 0.0, 0.8333, 0.1296], ["C", 0.0, 0.3333, 0.1296], ["Si", 0.1667, 0.6667, 0.1728], ["Si", 0.3333, 0.0, 0.1728], ["Si", 0.1667, 0.1667, 0.1728], ["Si", 0.3333, 0.5, 0.1728], ["Si", 0.5, 0.8333, 0.1728], ["Si", 0.5, 0.3333, 0.1728], ["Si", 0.6667, 0.6667, 0.1728], ["Si", 0.8333, 0.0, 0.1728], ["Si", 0.6667, 0.1667, 0.1728], ["Si", 0.8333, 0.5, 0.1728], ["Si", 0.0, 0.8333, 0.1728], ["Si", 0.0, 0.3333, 0.1728], ["C", 1.0, 0.5, 0.1871], ["C", 0.1667, 0.8333, 0.1871], ["C", 0.0, 0.0, 0.1871], ["C", 0.1667, 0.3333, 0.1871], ["C", 0.3333, 0.6667, 0.1871], ["C", 0.3333, 0.1667, 0.1871], ["C", 0.5, 0.5, 0.1871], ["C", 0.6667, 0.8333, 0.1871], ["C", 0.5, 1.0, 0.1871], ["C", 0.6667, 0.3333, 0.1871], ["C", 0.8333, 0.6667, 0.1871], ["C", 0.8333, 0.1667, 0.1871], ["Si", 1.0, 0.5, 0.2304], ["Si", 0.1667, 0.8333, 0.2304], ["Si", 0.0, 0.0, 0.2304], ["Si", 0.1667, 0.3333, 0.2304], ["Si", 0.3333, 0.6667, 0.2304], ["Si", 0.3333, 0.1667, 0.2304], ["Si", 0.5, 0.5, 0.2304], ["Si", 0.6667, 0.8333, 0.2304], ["Si", 0.5, 1.0, 0.2304], ["Si", 0.6667, 0.3333, 0.2304], ["Si", 0.8333, 0.6667, 0.2304], ["Si", 0.8333, 0.1667, 0.2304], ["C", 0.1667, 0.6667, 0.2449], ["C", 0.3333, 0.0, 0.2449], ["C", 0.1667, 0.1667, 0.2449], ["C", 0.3333, 0.5, 0.2449], ["C", 0.5, 0.8333, 0.2449], ["C", 0.5, 0.3333, 0.2449], ["C", 0.6667, 0.6667, 0.2449], ["C", 0.8333, 0.0, 0.2449], ["C", 0.6667, 0.1667, 0.2449], ["C", 0.8333, 0.5, 0.2449], ["C", 0.0, 0.8333, 0.2449], ["C", 0.0, 0.3333, 0.2449], ["H", 0.1667, 0.6667, 0.2694], ["H", 0.3333, 0.0, 0.2694], ["H", 0.1667, 0.1667, 0.2694], ["H", 0.3333, 0.5, 0.2694], ["H", 0.5, 0.8333, 0.2694], ["H", 0.5, 0.3333, 0.2694], ["H", 0.6667, 0.6667, 0.2694], ["H", 0.8333, 0.0, 0.2694], ["H", 0.6667, 0.1667, 0.2694], ["H", 0.8333, 0.5, 0.2694], ["H", 0.0, 0.8333, 0.2694], ["H", 0.0, 0.3333, 0.2694], ["O", 0.6753, 0.0476, 0.7895], ["O", 0.7296, 0.7507, 0.8389], ["O", 0.6673, 0.8293, 0.6641], ["Zr", 0.1744, 0.5222, 0.8686], ["Zr", 0.7934, 0.3783, 0.8774], ["O", 0.7467, 0.253, 0.7334], ["O", 0.866, 0.0166, 0.7273], ["O", 0.391, 0.5829, 0.8665], ["O", 0.3012, 0.6774, 0.9598], ["O", 0.1778, 0.6753, 0.715], ["O", 0.3637, 0.0106, 0.8977], ["O", 0.2012, 0.6008, 0.8258], ["O", 0.3335, 0.1479, 0.9621], ["Zr", 0.9235, 0.838, 0.9341], ["O", 0.49, 0.1881, 0.7826], ["O", 0.1647, 0.3327, 0.9636], ["O", 0.584, 0.9646, 0.7212], ["O", 0.0481, 0.7941, 0.9081], ["Zr", 0.5912, 0.3459, 0.8111], ["Zr", 0.6811, 0.5243, 0.6948], ["O", 0.0489, 0.8606, 0.7214], ["Zr", 0.0005, 0.1633, 0.6986], ["O", 0.65, 0.5381, 0.7887], ["O", 0.8285, 0.1717, 0.6675], ["O", 0.4586, 0.1138, 0.7194], ["Zr", 0.7097, 0.0032, 0.9298], ["O", 0.3327, 0.931, 0.8398], ["O", 0.1723, 0.1884, 0.7221], ["Zr", 0.1436, 0.6771, 0.9321], ["O", 0.8643, 0.0634, 0.834], ["O", 0.5144, 0.4102, 0.7248], ["Sn", 0.5233, 0.5755, 0.7552], ["Zr", 0.6299, 0.489, 0.933], ["Zr", 0.8284, 0.2263, 0.8127], ["O", 0.1756, 0.3481, 0.8975], ["O", 0.9477, 0.3475, 0.8534], ["O", 0.7824, 0.8579, 0.9071], ["O", 0.183, 0.3365, 0.8401], ["O", 0.0027, 0.031, 0.6651], ["O", 0.8632, 0.855, 0.7868], ["O", 0.1371, 0.5593, 0.7705], ["O", 0.4695, 0.3079, 0.9109], ["O", 0.8155, 0.6643, 0.9624], ["O", 0.3418, 0.6733, 0.6632], ["Zr", 0.192, 0.4334, 0.7967], ["O", 0.5537, 0.8891, 0.8993], ["O", 0.8491, 0.6721, 0.6652], ["O", 0.1758, 0.8502, 0.6633], ["Zr", 0.3539, 0.2158, 0.7081], ["O", 0.6416, 0.3268, 0.9613], ["Sn", 0.8876, 0.8565, 0.7415], ["Zr", 0.5133, 0.0396, 0.7603], ["O", 0.5316, 0.5108, 0.6644], ["O", 0.65, 0.2072, 0.8434], ["O", 0.0203, 0.4744, 0.9056], ["O", 0.5237, 0.0124, 0.96], ["O", 0.1243, 0.0583, 0.8724], ["O", 0.7927, 0.3691, 0.7898], ["O", 0.9643, 0.6571, 0.7789], ["O", 0.0081, 0.4922, 0.9621], ["O", 0.9983, 0.0012, 0.9627], ["Zr", 0.1686, 0.7355, 0.7973], ["O", 0.0445, 0.7757, 0.8336], ["O", 0.5508, 0.7491, 0.7777], ["O", 0.7008, 0.6895, 0.7254], ["O", 0.3426, 0.1823, 0.6641], ["O", 0.4499, 0.3293, 0.8434], ["O", 0.3279, 0.8788, 0.7728], ["Zr", 0.0225, 0.3206, 0.9339], ["O", 0.506, 0.5133, 0.9642], ["O", 0.6561, 0.1777, 0.9049], ["O", 0.5701, 0.876, 0.8423], ["Sn", 0.6989, 0.8815, 0.8069], ["O", 0.6842, 0.8587, 0.9627], ["Zr", 0.5147, 0.8028, 0.6926], ["Zr", 0.5118, 0.0092, 0.865], ["O", 0.03, 0.3614, 0.7199], ["O", 0.772, 0.4954, 0.8422], ["Sn", 0.0368, 0.7088, 0.6926], ["Zr", 0.9259, 0.4442, 0.7513], ["Zr", 0.1744, 0.8975, 0.8698], ["O", 0.1331, 0.8162, 0.9631], ["O", 0.0283, 0.5288, 0.6657], ["Zr", 0.3833, 0.3884, 0.8782], ["O", 0.8644, 0.5425, 0.7173], ["O", 0.4097, 0.6139, 0.7184], ["O", 0.5115, 0.9828, 0.6648], ["O", 0.7951, 0.5126, 0.9076], ["Sn", 0.8421, 0.6743, 0.8132], ["Zr", 0.0226, 0.167, 0.8651], ["Zr", 0.201, 0.5208, 0.6982], ["O", 0.993, 0.2857, 0.7844], ["Sn", 0.4767, 0.1438, 0.9329], ["O", 0.6653, 0.3363, 0.6676], ["Zr", 0.6547, 0.1603, 0.6955], ["Zr", 0.6037, 0.7496, 0.8752], ["O", 0.8418, 0.1761, 0.9624], ["O", 0.9017, 0.1446, 0.9056], ["O", 0.5684, 0.5664, 0.8974], ["O", 0.1667, 0.347, 0.6663], ["O", 0.2291, 0.7166, 0.8887], ["O", 0.3453, 0.4269, 0.7752]]}, "structure_after_r2scan": {"lattice_angstrom": [[9.228, 5.328, 0.0], [-9.228, 5.328, 0.0], [0.0, 0.0, 43.706]], "sites_fractional": [["Si", 0.0054, 0.5041, 0.628], ["Si", 0.1697, 0.8365, 0.6271], ["Si", 0.002, 0.0052, 0.628], ["Si", 0.1681, 0.3349, 0.6282], ["Si", 0.3353, 0.6685, 0.626], ["Si", 0.3354, 0.1688, 0.6272], ["Si", 0.5048, 0.5024, 0.6265], ["Si", 0.6706, 0.8333, 0.626], ["Si", 0.5009, 0.9945, 0.6274], ["Si", 0.666, 0.3332, 0.628], ["Si", 0.8375, 0.6698, 0.6264], ["Si", 0.8336, 0.167, 0.6286], ["C", 0.1692, 0.6692, 0.6123], ["C", 0.337, 0.0018, 0.6134], ["C", 0.1693, 0.1696, 0.6131], ["C", 0.3353, 0.5007, 0.6134], ["C", 0.5024, 0.8319, 0.6119], ["C", 0.5023, 0.3345, 0.6127], ["C", 0.6708, 0.6679, 0.612], ["C", 0.8347, 0.0027, 0.613], ["C", 0.667, 0.1668, 0.6141], ["C", 0.835, 0.4999, 0.6139], ["C", 0.0024, 0.8372, 0.6132], ["C", 0.0006, 0.3342, 0.614], ["Si", 0.167, 0.667, 0.5694], ["Si", 0.334, 0.0002, 0.5698], ["Si", 0.167, 0.1673, 0.5698], ["Si", 0.3333, 0.4996, 0.5697], ["Si", 0.5002, 0.833, 0.5691], ["Si", 0.5004, 0.3333, 0.5695], ["Si", 0.6675, 0.6669, 0.5691], ["Si", 0.8336, 0.0007, 0.5697], ["Si", 0.6667, 0.1667, 0.57], ["Si", 0.8334, 0.4995, 0.5699], ["Si", 0.0003, 0.8343, 0.5697], ["Si", 0.9998, 0.3332, 0.5701], ["C", 0.1667, 0.5, 0.5551], ["C", 0.3333, 0.8333, 0.5551], ["C", 0.1667, 1.0, 0.5551], ["C", 0.3333, 0.3333, 0.5551], ["C", 0.5, 0.6667, 0.5551], ["C", 0.5, 0.1667, 0.5551], ["C", 0.6667, 0.5, 0.5551], ["C", 0.8333, 0.8333, 0.5551], ["C", 0.6667, 1.0, 0.5551], ["C", 0.8333, 0.3333, 0.5551], ["C", 0.0, 0.6667, 0.5551], ["C", 0.0, 0.1667, 0.5551], ["Si", 0.1667, 0.5, 0.5118], ["Si", 0.3333, 0.8333, 0.5118], ["Si", 0.1667, 1.0, 0.5118], ["Si", 0.3333, 0.3333, 0.5118], ["Si", 0.5, 0.6667, 0.5118], ["Si", 0.5, 0.1667, 0.5118], ["Si", 0.6667, 0.5, 0.5118], ["Si", 0.8333, 0.8333, 0.5118], ["Si", 0.6667, 1.0, 0.5118], ["Si", 0.8333, 0.3333, 0.5118], ["Si", 0.0, 0.6667, 0.5118], ["Si", 0.0, 0.1667, 0.5118], ["C", 0.1667, 0.6667, 0.4974], ["C", 0.3333, 0.0, 0.4974], ["C", 0.1667, 0.1667, 0.4974], ["C", 0.3333, 0.5, 0.4974], ["C", 0.5, 0.8333, 0.4974], ["C", 0.5, 0.3333, 0.4974], ["C", 0.6667, 0.6667, 0.4974], ["C", 0.8333, 0.0, 0.4974], ["C", 0.6667, 0.1667, 0.4974], ["C", 0.8333, 0.5, 0.4974], ["C", 0.0, 0.8333, 0.4974], ["C", 0.0, 0.3333, 0.4974], ["Si", 0.1667, 0.6667, 0.4542], ["Si", 0.3333, 0.0, 0.4542], ["Si", 0.1667, 0.1667, 0.4542], ["Si", 0.3333, 0.5, 0.4542], ["Si", 0.5, 0.8333, 0.4542], ["Si", 0.5, 0.3333, 0.4542], ["Si", 0.6667, 0.6667, 0.4542], ["Si", 0.8333, 0.0, 0.4542], ["Si", 0.6667, 0.1667, 0.4542], ["Si", 0.8333, 0.5, 0.4542], ["Si", 0.0, 0.8333, 0.4542], ["Si", 0.0, 0.3333, 0.4542], ["C", 1.0, 0.5, 0.4399], ["C", 0.1667, 0.8333, 0.4399], ["C", 0.0, 0.0, 0.4399], ["C", 0.1667, 0.3333, 0.4399], ["C", 0.3333, 0.6667, 0.4399], ["C", 0.3333, 0.1667, 0.4399], ["C", 0.5, 0.5, 0.4399], ["C", 0.6667, 0.8333, 0.4399], ["C", 0.5, 1.0, 0.4399], ["C", 0.6667, 0.3333, 0.4399], ["C", 0.8333, 0.6667, 0.4399], ["C", 0.8333, 0.1667, 0.4399], ["Si", 1.0, 0.5, 0.3966], ["Si", 0.1667, 0.8333, 0.3966], ["Si", 0.0, 0.0, 0.3966], ["Si", 0.1667, 0.3333, 0.3966], ["Si", 0.3333, 0.6667, 0.3966], ["Si", 0.3333, 0.1667, 0.3966], ["Si", 0.5, 0.5, 0.3966], ["Si", 0.6667, 0.8333, 0.3966], ["Si", 0.5, 1.0, 0.3966], ["Si", 0.6667, 0.3333, 0.3966], ["Si", 0.8333, 0.6667, 0.3966], ["Si", 0.8333, 0.1667, 0.3966], ["C", 0.1667, 0.6667, 0.3822], ["C", 0.3333, 0.0, 0.3822], ["C", 0.1667, 0.1667, 0.3822], ["C", 0.3333, 0.5, 0.3822], ["C", 0.5, 0.8333, 0.3822], ["C", 0.5, 0.3333, 0.3822], ["C", 0.6667, 0.6667, 0.3822], ["C", 0.8333, 0.0, 0.3822], ["C", 0.6667, 0.1667, 0.3822], ["C", 0.8333, 0.5, 0.3822], ["C", 0.0, 0.8333, 0.3822], ["C", 0.0, 0.3333, 0.3822], ["H", 0.1667, 0.6667, 0.3577], ["H", 0.3333, 0.0, 0.3577], ["H", 0.1667, 0.1667, 0.3577], ["H", 0.3333, 0.5, 0.3577], ["H", 0.5, 0.8333, 0.3577], ["H", 0.5, 0.3333, 0.3577], ["H", 0.6667, 0.6667, 0.3577], ["H", 0.8333, 0.0, 0.3577], ["H", 0.6667, 0.1667, 0.3577], ["H", 0.8333, 0.5, 0.3577], ["H", 0.0, 0.8333, 0.3577], ["H", 0.0, 0.3333, 0.3577], ["Si", 0.9992, 0.496, 0.9999], ["Si", 0.1593, 0.8285, 0.9999], ["Si", 0.9991, 0.0011, 0.0004], ["Si", 0.1676, 0.3319, 0.0008], ["Si", 0.3261, 0.6663, 0.9974], ["Si", 0.3314, 0.1608, 0.9988], ["Si", 0.4966, 0.4999, 0.0003], ["Si", 0.6664, 0.8339, 0.0001], ["Si", 0.5006, 0.9973, 0.9986], ["Si", 0.6589, 0.3285, 0.9992], ["Si", 0.8278, 0.664, 0.0005], ["Si", 0.833, 0.1665, 0.0007], ["C", 0.1623, 0.6644, 0.0143], ["C", 0.3317, 0.9945, 0.0132], ["C", 0.1673, 0.1648, 0.0141], ["C", 0.3311, 0.5021, 0.0136], ["C", 0.4968, 0.8303, 0.0129], ["C", 0.4956, 0.3309, 0.0142], ["C", 0.6645, 0.6665, 0.0146], ["C", 0.8326, 0.0005, 0.0147], ["C", 0.6646, 0.1652, 0.0136], ["C", 0.8299, 0.4964, 0.0127], ["C", 0.9953, 0.8317, 0.0143], ["C", 0.9992, 0.3313, 0.0147], ["Si", 0.1662, 0.6662, 0.0574], ["Si", 0.3333, 0.9986, 0.057], ["Si", 0.1671, 0.1663, 0.0574], ["Si", 0.3329, 0.5009, 0.0571], ["Si", 0.4987, 0.8324, 0.0569], ["Si", 0.4989, 0.3326, 0.0573], ["Si", 0.6664, 0.6669, 0.0576], ["Si", 0.8334, 0.0002, 0.0577], ["Si", 0.666, 0.1663, 0.0573], ["Si", 0.8326, 0.4992, 0.057], ["Si", 0.9989, 0.8329, 0.0576], ["Si", 0.9999, 0.333, 0.0577], ["C", 0.1667, 0.5, 0.0719], ["C", 0.3333, 0.8333, 0.0719], ["C", 0.1667, 1.0, 0.0719], ["C", 0.3333, 0.3333, 0.0719], ["C", 0.5, 0.6667, 0.0719], ["C", 0.5, 0.1667, 0.0719], ["C", 0.6667, 0.5, 0.0719], ["C", 0.8333, 0.8333, 0.0719], ["C", 0.6667, 1.0, 0.0719], ["C", 0.8333, 0.3333, 0.0719], ["C", 0.0, 0.6667, 0.0719], ["C", 0.0, 0.1667, 0.0719], ["Si", 0.1667, 0.5, 0.1152], ["Si", 0.3333, 0.8333, 0.1152], ["Si", 0.1667, 1.0, 0.1152], ["Si", 0.3333, 0.3333, 0.1152], ["Si", 0.5, 0.6667, 0.1152], ["Si", 0.5, 0.1667, 0.1152], ["Si", 0.6667, 0.5, 0.1152], ["Si", 0.8333, 0.8333, 0.1152], ["Si", 0.6667, 1.0, 0.1152], ["Si", 0.8333, 0.3333, 0.1152], ["Si", 0.0, 0.6667, 0.1152], ["Si", 0.0, 0.1667, 0.1152], ["C", 0.1667, 0.6667, 0.1296], ["C", 0.3333, 0.0, 0.1296], ["C", 0.1667, 0.1667, 0.1296], ["C", 0.3333, 0.5, 0.1296], ["C", 0.5, 0.8333, 0.1296], ["C", 0.5, 0.3333, 0.1296], ["C", 0.6667, 0.6667, 0.1296], ["C", 0.8333, 0.0, 0.1296], ["C", 0.6667, 0.1667, 0.1296], ["C", 0.8333, 0.5, 0.1296], ["C", 0.0, 0.8333, 0.1296], ["C", 0.0, 0.3333, 0.1296], ["Si", 0.1667, 0.6667, 0.1728], ["Si", 0.3333, 0.0, 0.1728], ["Si", 0.1667, 0.1667, 0.1728], ["Si", 0.3333, 0.5, 0.1728], ["Si", 0.5, 0.8333, 0.1728], ["Si", 0.5, 0.3333, 0.1728], ["Si", 0.6667, 0.6667, 0.1728], ["Si", 0.8333, 0.0, 0.1728], ["Si", 0.6667, 0.1667, 0.1728], ["Si", 0.8333, 0.5, 0.1728], ["Si", 0.0, 0.8333, 0.1728], ["Si", 0.0, 0.3333, 0.1728], ["C", 1.0, 0.5, 0.1871], ["C", 0.1667, 0.8333, 0.1871], ["C", 0.0, 0.0, 0.1871], ["C", 0.1667, 0.3333, 0.1871], ["C", 0.3333, 0.6667, 0.1871], ["C", 0.3333, 0.1667, 0.1871], ["C", 0.5, 0.5, 0.1871], ["C", 0.6667, 0.8333, 0.1871], ["C", 0.5, 1.0, 0.1871], ["C", 0.6667, 0.3333, 0.1871], ["C", 0.8333, 0.6667, 0.1871], ["C", 0.8333, 0.1667, 0.1871], ["Si", 1.0, 0.5, 0.2304], ["Si", 0.1667, 0.8333, 0.2304], ["Si", 0.0, 0.0, 0.2304], ["Si", 0.1667, 0.3333, 0.2304], ["Si", 0.3333, 0.6667, 0.2304], ["Si", 0.3333, 0.1667, 0.2304], ["Si", 0.5, 0.5, 0.2304], ["Si", 0.6667, 0.8333, 0.2304], ["Si", 0.5, 1.0, 0.2304], ["Si", 0.6667, 0.3333, 0.2304], ["Si", 0.8333, 0.6667, 0.2304], ["Si", 0.8333, 0.1667, 0.2304], ["C", 0.1667, 0.6667, 0.2449], ["C", 0.3333, 0.0, 0.2449], ["C", 0.1667, 0.1667, 0.2449], ["C", 0.3333, 0.5, 0.2449], ["C", 0.5, 0.8333, 0.2449], ["C", 0.5, 0.3333, 0.2449], ["C", 0.6667, 0.6667, 0.2449], ["C", 0.8333, 0.0, 0.2449], ["C", 0.6667, 0.1667, 0.2449], ["C", 0.8333, 0.5, 0.2449], ["C", 0.0, 0.8333, 0.2449], ["C", 0.0, 0.3333, 0.2449], ["H", 0.1667, 0.6667, 0.2694], ["H", 0.3333, 0.0, 0.2694], ["H", 0.1667, 0.1667, 0.2694], ["H", 0.3333, 0.5, 0.2694], ["H", 0.5, 0.8333, 0.2694], ["H", 0.5, 0.3333, 0.2694], ["H", 0.6667, 0.6667, 0.2694], ["H", 0.8333, 0.0, 0.2694], ["H", 0.6667, 0.1667, 0.2694], ["H", 0.8333, 0.5, 0.2694], ["H", 0.0, 0.8333, 0.2694], ["H", 0.0, 0.3333, 0.2694], ["O", 0.675, 0.0302, 0.7885], ["O", 0.7231, 0.73, 0.8383], ["O", 0.6693, 0.8244, 0.6634], ["Zr", 0.1738, 0.5073, 0.8695], ["Zr", 0.7932, 0.361, 0.8772], ["O", 0.7531, 0.2525, 0.7308], ["O", 0.8571, 0.0052, 0.7259], ["O", 0.3896, 0.5705, 0.8687], ["O", 0.3019, 0.674, 0.96], ["O", 0.1357, 0.6392, 0.7189], ["O", 0.3599, 0.998, 0.898], ["O", 0.2022, 0.5836, 0.8266], ["O", 0.3305, 0.1416, 0.9619], ["Zr", 0.9311, 0.8357, 0.9344], ["O", 0.491, 0.1709, 0.7827], ["O", 0.1654, 0.3287, 0.9636], ["O", 0.5813, 0.9543, 0.7208], ["O", 0.0438, 0.7782, 0.9078], ["Zr", 0.5938, 0.3309, 0.8107], ["Zr", 0.6702, 0.5141, 0.6935], ["O", 0.0378, 0.8525, 0.7204], ["Zr", 0.9963, 0.154, 0.6982], ["O", 0.6503, 0.5213, 0.7873], ["O", 0.8265, 0.1669, 0.6671], ["O", 0.4557, 0.102, 0.7202], ["Zr", 0.705, 0.9938, 0.9304], ["O", 0.3308, 0.9159, 0.8403], ["O", 0.166, 0.1754, 0.7219], ["Zr", 0.1423, 0.6673, 0.9326], ["O", 0.8584, 0.0433, 0.8349], ["O", 0.5063, 0.3992, 0.7238], ["Sn", 0.5165, 0.5603, 0.7553], ["Zr", 0.6322, 0.4819, 0.9331], ["Zr", 0.8301, 0.21, 0.8117], ["O", 0.1714, 0.3321, 0.8982], ["O", 0.9484, 0.3285, 0.853], ["O", 0.7821, 0.8439, 0.9077], ["O", 0.19, 0.3219, 0.842], ["O", 0.0008, 0.0246, 0.6647], ["O", 0.8563, 0.8385, 0.7859], ["O", 0.1287, 0.5331, 0.7725], ["O", 0.468, 0.2972, 0.9109], ["O", 0.8164, 0.6604, 0.9617], ["O", 0.3402, 0.6715, 0.6642], ["Zr", 0.1911, 0.4116, 0.7981], ["O", 0.5524, 0.8757, 0.8995], ["O", 0.8415, 0.6653, 0.6647], ["O", 0.1721, 0.8403, 0.6641], ["Zr", 0.3473, 0.2004, 0.7086], ["O", 0.6394, 0.3195, 0.9612], ["Sn", 0.8748, 0.8441, 0.7407], ["Zr", 0.5081, 0.0192, 0.7604], ["O", 0.525, 0.5096, 0.6637], ["O", 0.6503, 0.1906, 0.843], ["O", 0.0177, 0.4605, 0.9054], ["O", 0.5212, 0.0057, 0.96], ["O", 0.1156, 0.0382, 0.873], ["O", 0.7993, 0.3532, 0.7883], ["O", 0.964, 0.6435, 0.7782], ["O", 0.0081, 0.4863, 0.962], ["O", 0.9976, 0.9992, 0.9626], ["Zr", 0.1661, 0.7151, 0.7979], ["O", 0.0427, 0.7611, 0.8327], ["O", 0.5458, 0.7321, 0.7783], ["O", 0.6841, 0.6838, 0.7237], ["O", 0.3415, 0.1782, 0.6644], ["O", 0.456, 0.3192, 0.843], ["O", 0.3241, 0.8572, 0.7726], ["Zr", 0.0206, 0.3093, 0.9344], ["O", 0.5069, 0.5082, 0.9635], ["O", 0.6503, 0.1627, 0.9049], ["O", 0.5655, 0.8588, 0.8427], ["Sn", 0.6943, 0.8647, 0.8077], ["O", 0.6804, 0.8523, 0.963], ["Zr", 0.5196, 0.7903, 0.6929], ["Zr", 0.5096, 0.9944, 0.8655], ["O", 0.0308, 0.3493, 0.72], ["O", 0.7772, 0.4788, 0.841], ["Sn", 0.0249, 0.6995, 0.6921], ["Zr", 0.9287, 0.4462, 0.7489], ["Zr", 0.1705, 0.8811, 0.87], ["O", 0.1308, 0.8116, 0.9626], ["O", 0.0241, 0.523, 0.6654], ["Zr", 0.3815, 0.374, 0.8777], ["O", 0.8497, 0.538, 0.7169], ["O", 0.398, 0.6036, 0.719], ["O", 0.5113, 0.9763, 0.6647], ["O", 0.7922, 0.4928, 0.9072], ["Sn", 0.8402, 0.6586, 0.8127], ["Zr", 0.0177, 0.1511, 0.8658], ["Zr", 0.1933, 0.512, 0.6977], ["O", 0.0007, 0.2511, 0.7877], ["Sn", 0.472, 0.134, 0.9331], ["O", 0.6598, 0.3297, 0.6672], ["Zr", 0.6505, 0.1512, 0.6949], ["Zr", 0.6049, 0.7365, 0.8761], ["O", 0.839, 0.1699, 0.9624], ["O", 0.8976, 0.131, 0.9061], ["O", 0.5741, 0.5515, 0.8957], ["O", 0.1622, 0.342, 0.6661], ["O", 0.225, 0.7028, 0.8889], ["O", 0.345, 0.4077, 0.7756]]}, "definitions": "The barrier for holes is the channel's valence edge less the insulator's, and that for electrons is the insulator's conduction edge less the channel's. By our own rule, the glass's valence edge passes over one filled level for every 20 anions, which in oxides usually puts it 0.2 to 0.7 eV under the highest, and with nitrogen can put it further. Its conduction edge passes over up to as many empty levels that are spread over fewer than ten atoms.", "run_times": ["r²SCAN and HSE06 on the channel's crystal (8 atoms): 8 s on 16 vCPUs (Intel Xeon).", "melt, quench and vibrations of the glass with PET-MAD, 6 runs (105 atoms): 2,081 to 3,328 s each on 4 vCPUs (AMD EPYC).", "r²SCAN relaxation of the glass in the DFT code, 6 runs (105 atoms): 157 to 739 s each on 16 vCPUs (AMD EPYC, Intel Xeon).", "levels of the glass in the DFT code, once with HSE06 and twice with dielectric-dependent PBE0, 6 runs (105 atoms): 251 to 497 s each on 16 vCPUs (AMD EPYC, Intel Xeon).", "melt and quench of the insulator on the channel with PET-MAD, 10 runs (270 atoms): 1,268 to 1,880 s each on 16 vCPUs (AMD EPYC).", "r²SCAN relaxation of the stack in the DFT code, 10 runs (366 atoms): 175 to 508 s each on 16 vCPUs (AMD EPYC, Intel Xeon)."]}